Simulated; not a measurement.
{"formula": "Ba(IO3)2·H2O", "space_group": "C2/c", "property": "relaxed structure and ground state", "method": {"name": "revPBE+D3", "program": "dft", "in_general": "The crystal is relaxed with density functional theory in a plane-wave PAW code, using revPBE+D3, with spin. That is revPBE, a GGA functional, with the D3(BJ) correction for dispersion forces. DFT starts from a learned potential's guess (PET-MAD or PET-OMat) where that lies near the starting structure, and from the starting structure too where the guess goes far. A few collinear magnetic orders are tried wherever a moment survives, and the relaxation keeps the starting symmetry unless such an order lowers it. All this is at 0 K, for perfectly ordered crystals, without zero-point energy, spin–orbit coupling or a Hubbard U."}, "values": {"volume_Å3_per_atom": 15.22, "density_g_per_cm3": 4.59, "formation_energy_eV_per_atom": -1.041, "band_gap_eV": 3.68, "least_direct_gap_eV": 3.74, "magnetic_order": "none"}, "structure": {"cell": {"a": 13.371, "b": 8.021, "c": 9.062, "beta": 131.25}, "sites": [["Ba", "4e", 0, 0.1366, 0.25], ["H", "8f", 0.0338, 0.269, 0.8635], ["I", "8f", 0.184, 0.4647, 0.6933], ["O", "4e", 0, 0.8009, 0.25], ["O", "8f", 0.084, 0.3417, 0.0892], ["O", "8f", 0.149, 0.0522, 0.6361], ["O", "8f", 0.1818, 0.408, 0.4955]], "relaxed_in": "revPBE+D3", "starting_structure": "a measured one from the Crystallography Open Database", "before_relaxation": {"space_group": "C2/c", "cell": {"a": 13.169, "b": 7.987, "c": 9.048, "beta": 131.23}, "sites": [["Ba", "4e", 0, 0.1412, 0.25], ["H", "8f", 0.0321, 0.26, 0.8604], ["I", "8f", 0.1882, 0.4663, 0.6974], ["O", "4e", 0, 0.8015, 0.25], ["O", "8f", 0.0892, 0.343, 0.0969], ["O", "8f", 0.145, 0.0503, 0.6326], ["O", "8f", 0.1864, 0.4098, 0.5028]]}}, "measured": ["Measured at an unlisted temperature: a = 13.169 Å, b = 7.987 Å, c = 9.048 Å and β = 131.23° (Kellersohn et al., Acta Crystallographica B, 1992; COD 2100756). The relaxed volume is 2.1% larger. In the measured cell, the relaxed fractional coordinates put every atom within 0.08 Å of its measured place."], "notes_on_the_results": {"notes": ["Relaxed Ba(IO₃)₂·H₂O: space group C2/c, 24 atoms in the primitive cell, 15.22 Å³ per atom, 4.59 g/cm³", "Neighbours: Ba has 11 O at 2.69 to 3.26 Å. H has 1 O at 0.98 Å, and faces 1 O at 1.78 Å (O–H···O 163°). I has 3 O (1 at 1.82, 1 at 1.83 and 1 at 1.85 Å) [IO₃ trigonal pyramid]. O1 has 2 H at 0.98 Å (110° apart) and 1 Ba at 2.69 Å. O2 has 1 H at 1.78 Å on another atom, 1 I at 1.85 Å and 1 Ba at 2.87 Å. O3 has 1 I at 1.82 Å and 2 Ba at 2.73 and 3.17 Å. O4 has 1 I at 1.83 Å and 2 Ba at 2.91 and 3.26 Å.", "Formation energy: −1.041 eV per atom, from bcc Ba (space group Im-3m), H₂ molecules, solid I₂ (space group Cmce) and O₂ molecules.", "Magnetism: no moments survive from a start with parallel spins.", "Band gap (revPBE+D3): 3.68 eV, indirect, from a point near k = (0, 0.5, 0) to the zone-boundary point k = (0.5, 0.5, 0). The least direct gap is 3.74 eV, at a point near k = (0.36, 0.52, 0.02). Here k is in the reciprocal axes of the conventional cell."]}, "run_times": {"this_calculation": ["revPBE+D3 single point, 2 runs (24 atoms): 11 s (3×3×3 k-mesh, spin-polarised) and 13 s (108 k-points) on 4 vCPUs (AMD EPYC).", "revPBE+D3 relaxation (24 atoms, 3×3×3 k-mesh, 7 steps): 8 s on 16 vCPUs (Intel Xeon).", "revPBE+D3 single point with band energies (24 atoms, 3×3×3 k-mesh, bands at 75 k-points): 9 s on 16 vCPUs (AMD EPYC).", "revPBE+D3 single point with band energies, 2 runs (24 atoms, 3×3×3 k-mesh): 8 s (bands at 15 k-points) and 10 s (bands at 32 k-points) on 4 vCPUs (AMD EPYC).", "s-dftd3, D3 dispersion energies at several volumes (24 atoms): 1 s on 4 vCPUs (AMD EPYC).", "Together these used 7.4 vCPU-minutes."]}}